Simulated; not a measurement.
{"formula": "Ti2Cd", "space_group": "I4/mmm", "property": "optical response and colour of a metal", "method": {"name": "r²SCAN", "program": "dft", "known_error": "In our tests on 21 metals, its reflectance near 633 nm missed the measured one by 4 percentage points in the median, but by 19 to 28 in copper, TiN and AuAl₂, and in an earlier test by 38 in VN."}, "notes": ["The spectrum is that of independent particles, without local fields or spin–orbit coupling. The free electrons' damping isn't calculated, but taken as 0.1 eV. The transitions between bands are smeared by 0.1 eV, and their lifetimes, which would smooth peaks and dips, are left out.", "A reflectance is a flat surface's at normal incidence, and the colour is that of its mirror reflection in daylight. They and ε are means over polarisations. The film is free-standing and has that mean ε, and the sunlight is AM1.5G. The sphere is far smaller than the wavelength, and a value for a range is a mean over photon energy.", "The lowest plasmon is taken as the first energy at which ε₁ rises through zero with an ε₂ under 2, or under 5 if that zero is sharp. The strongest peak of energy loss can lie far higher. Over 8 eV ε₁ often grazes zero, so the plasmon can be many eV wide, and another zero could have counted. Its energy hasn't been tested against measurement."], "values": {"unscreened_plasma_energy_of_free_electrons_eV": 3.28, "least_unscreened_plasma_energy_over_polarisations_eV": 3.04, "polarisation_of_plasmon_and_onset": "across c", "lowest_plasmon_eV": 12.38, "interband_onset_eV": null, "reflectance_percent": {"450 nm": 56, "550 nm": 59, "633 nm": 57, "650 nm": 57}, "permittivity_at_633_nm": {"ε1": 0.59, "ε2": 23}, "interband_ε2": {"0.5 eV": 43, "0.75 eV": 48, "1 eV": 41, "1.25 eV": 39, "1.5 eV": 36, "2 eV": 23, "3 eV": 15, "5 eV": 6.8}, "colour_CIELAB": {"L*": 81, "a*": -3, "b*": 2, "C*": 3}, "sunlight_absorbed_by_an_opaque_piece_percent": 40, "daylight_through_a_10_nm_film_percent": 18, "width_of_hyperbolic_range_eV": 0.0, "absorption_of_a_small_sphere_in_water_um2_per_um3": {"400 to 700 nm": 14, "700 to 1350 nm": 3.9}, "mean_interband_ε2_from_800_to_2500_nm": 42}, "structure": {"cell": {"a": 2.841, "c": 13.507}, "sites": [["Ti", "4e", 0, 0, 0.3228], ["Cd", "2a", 0, 0, 0]], "relaxed_in": "r²SCAN", "starting_structure": "a measured one from the Crystallography Open Database"}, "ground_state": {"method": "r²SCAN", "program": "dft", "energy_above_hull_meV_per_atom": 0, "magnetic_order": "none"}, "notes_on_the_results": {"notes": ["The free electrons' plasma energy is 3.28 eV (3.4 across c and 3.0 along c). The plasmon is given for light polarised across c, where the crystal conducts best. That polarisation's ε₁ first rises through zero at 0.42 eV, but with an ε₂ of 55 that is too damped to count as a plasmon. The lowest zero that is sharp, or has little loss, is the plasmon at 12.38 eV.", "Up to 8 eV, the mean ε₂ of the transitions between bands has local peaks of 48 at 0.7 eV and 8.1 at 6.0 eV. For light polarised across c, the ε₂ of the transitions between bands is already over 1 at 0.3 eV, the lowest energy that is looked at, so no onset is given. A clear window, in which it stays under 1 just above the plasmon, is looked for only where the plasmon lies under 5 eV.", "At 633 nm, by axis, ε is 5.7 + 24i across c and −9.7 + 20i along c. Depending on the polarisation, it reflects 53% across c and 65% along c, a contrast of 11 points by the unrounded values.", "The absorption of a small sphere of it in water has no strong, clear peak between 0.5 and 5 eV, but rises to 76 μm² per μm³ by 5 eV. The sphere's plasmon needs ε₁ near −3.5 and a small ε₂.", "From 1.69 eV to 2.28 eV, ε₁ is negative for one polarisation and positive for another, and that is the widest of several such stretches. But to count as hyperbolic it has to be larger in size than ε₂ in both, and no such range is 0.05 eV wide. Within that stretch it comes nearest at 2.00 eV, where ε is 6.2 + 25i across c and −8.8 + 19i along c."]}, "run_times": {"this_property": ["r²SCAN single point with independent-particle optics (3 atoms, 1,125 k-points, 27 empty bands): 2.7 min on 4 vCPUs (AMD EPYC)."]}}